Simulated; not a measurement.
{"formula": "SrMgPtZn2", "space_group": "Imm2", "property": "electric field gradients and quadrupole couplings", "method": {"name": "r²SCAN", "program": "dft", "known_error": "These runs use's own PAW data, which differ from the ground state's."}, "notes": ["The gradients are for atoms at rest. Vzz is the tensor's principal value of largest size. A coupling is the size of eQVzz/h, for the isotope's tabulated quadrupole moment Q (Stone, IAEA, INDC(NDS)-0833, 2021). A site's number counts its element's sites in the structure's order.", "Spin–orbit coupling is left out, which can move the gradients at and beside Pt. In our tests it moved some heavy elements' by next to nothing, and Bi's in Bi₂Se₃ by over half.", "We haven't compared a gradient at Pt with measurement, so the known error doesn't cover it."], "caution": "Some of these results are doubtful; see the notes after them.", "structure": {"cell": {"a": 4.256, "b": 4.284, "c": 11.607}, "sites": [["Sr", "2a", 0, 0, 0], ["Mg", "2b", 0, 0.5, 0.2389], ["Pt", "2a", 0, 0, 0.6051], ["Zn", "2a", 0, 0, 0.3868], ["Zn", "2b", 0, 0.5, 0.7385]], "relaxed_in": "r²SCAN", "starting_structure": "a calculated one from the Alexandria database"}, "values": {"sites": {"Sr": {"Vzz_1e21_V_per_m2": 5.29, "asymmetry": 0.3, "isotope": "87Sr", "quadrupole_coupling_size_MHz": 39.0, "highest_NQR_line_MHz": 6.46}, "Mg": {"Vzz_1e21_V_per_m2": 0.94, "asymmetry": 0.96, "isotope": "25Mg", "quadrupole_coupling_size_MHz": 4.51, "highest_NQR_line_MHz": 1.2}, "Pt": {"Vzz_1e21_V_per_m2": -14.8, "asymmetry": 0.82, "Vzz_axis": "along c (towards a neighbouring Zn)"}, "Zn1": {"Vzz_1e21_V_per_m2": -6.17, "asymmetry": 0.06, "isotope": "67Zn", "quadrupole_coupling_size_MHz": 18.2, "highest_NQR_line_MHz": 5.46}, "Zn2": {"Vzz_1e21_V_per_m2": 2.77, "asymmetry": 0.99, "isotope": "67Zn", "quadrupole_coupling_size_MHz": 8.18, "highest_NQR_line_MHz": 2.17}}}, "ground_state": {"method": "r²SCAN", "program": "dft", "energy_above_hull_meV_per_atom": 47, "magnetic_order": "none"}, "notes_on_the_results": {"notes": ["By Löwdin's projections in the DFT code, Pt's d orbitals hold 9.38 electrons, and dxy + dx²−y² − (dxz + dyz)/2 − dz² is +0.03, with z along the axis of Vzz. These counts move charge from anions to cations, so they compare only between sites with like neighbours, and to about 0.03 electron. A positive imbalance makes Vzz more positive, but uneven p orbitals, which aren't counted, often outweigh it.", "The gradient at Pt is what is left of large parts that cancel.", "At Sr, Mg, Zn1 and Zn2, a coarser mesh of k-points may change the gradient by up to a quarter, or by 0.04 × 10²¹ V/m² where it is small.", "Where the asymmetry is near 1, Vzz's sign and axis say little."]}, "run_times": {"this_property": ["r²SCAN single point with electric field gradients (5 atoms, 3,840 k-points): 80 s on 4 vCPUs (Intel Xeon).", "r²SCAN single point with electric field gradients on a coarser k-mesh as a check (5 atoms, 1,920 k-points): 39 s on 4 vCPUs (Intel Xeon).", "r²SCAN single point (5 atoms, 864 k-points): 35 s on 4 vCPUs (AMD EPYC).", "Together these used 10 vCPU-minutes."]}}